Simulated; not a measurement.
{"formula": "WB4", "space_group": "P6_3/mmc", "property": "the elastic constants, and the bulk, shear and Young's moduli, in HSE06", "method": {"name": "small strains in HSE06, starting from the crystal as relaxed in HSE06", "program": "dft", "run_in": "HSE06", "as_run": ["The DFT code strained the relaxed crystal in HSE06. Its stresses are corrected for a coarse k-mesh by runs of r²SCAN. r²SCAN has next to no gap there, so a second coarse mesh checks that correction."], "in_general": "The crystal is relaxed in HSE06, with D3 dispersion if its ground state is in HSE06+D3 or has layers, chains or molecules, and strained slightly along each independent direction, in its magnetic order. Each cell's atoms are relaxed on a coarse k-mesh, and r²SCAN's change of stress on a fine one corrects for that, except in magnetic, correlated or nearly gapless insulators. The moduli are Hill's means at 0 K. The DFT code relaxes the crystal and each strained cell's atoms, and gives the stresses. Our own scripts combine them and fit the constants.", "caveats": ["Those differ slightly, which adds to the error of any difference between the runs, and can by itself fail a check.", "Two compounds called WB₄ have this group. This is the stoichiometric one, made under high pressure, and a model of the usual one, which is about WB₄.₂, is calculated apart."]}, "structure": {"cell": {"a": 2.941, "c": 10.927}, "sites": [["W", "2c", "1/3", "2/3", 0.25], ["B", "4f", "1/3", "2/3", 0.046], ["B", "4f", "1/3", "2/3", 0.6114]], "relaxed_in": "HSE06", "starting_structure": "a calculated one from the Open Quantum Materials Database"}, "values": {"bulk_modulus_in_HSE06_in_GPa": 316, "shear_modulus_in_HSE06_in_GPa": 237, "Young's_modulus_in_HSE06_in_GPa": 569}, "notes_on_the_results": {"notes": ["The DFT code strained the relaxed crystal in HSE06. Its stresses are corrected for a coarse k-mesh by runs of r²SCAN. r²SCAN has next to no gap there, so a second coarse mesh checks that correction.", "Elastic constants in GPa (atoms relaxed under strains of about 2%, x along a and y in the plane of a and b): C₁₁ = 600, C₁₂ = 129, C₁₃ = 102, C₃₃ = 1053, C₄₄ = 182.", "A polycrystal, by Hill's mean: bulk modulus 316 GPa, shear modulus 237 GPa, Young's modulus 569 GPa, Poisson's ratio 0.20.", "With 300 k-points on the coarse mesh in place of 243, the bulk and shear moduli are 316 and 236 GPa, and single strains' stiffnesses move by up to 1%.", "Held at HSE06's lattice and not its own, and with its atoms relaxed, r²SCAN gives a bulk modulus of 316 GPa and a shear modulus of 235 GPa."], "on_the_method": {"caveats": ["With 300 k-points on the coarse mesh in place of 243, the bulk and shear moduli are 316 and 236 GPa, and single strains' stiffnesses move by up to 1%."]}}, "run_times": {"this_calculation": ["r²SCAN relaxation in a fixed cell for the elastic constants, 5 runs (10 atoms, 2,400 k-points): from 21 s (3 steps) to 85 s (6 steps) on 16 vCPUs, summing to 3.0 min.", "HSE06 relaxation in a fixed cell for the elastic constants, 4 runs (10 atoms, 243 k-points): from 42 s (2 steps) to 2.1 min (4 steps) on 16 vCPUs, summing to 5.9 min.", "r²SCAN single point for the elastic constants, 8 runs (10 atoms): from 3 s (243 k-points) to 5 s (300 k-points) on 4 vCPUs, summing to 29 s.", "r²SCAN single point for the elastic constants, 2 runs (10 atoms, 2,400 k-points): 5 to 6 s each on 4 vCPUs (AMD EPYC).", "r²SCAN single point for the elastic constants, 2 runs (10 atoms, 2,400 k-points): 8 to 18 s each on 16 vCPUs.", "HSE06 single point for the elastic constants, 4 runs (10 atoms, 300 k-points): 14 to 92 s each on 16 vCPUs, summing to 2.5 min.", "Together these used 3.2 vCPU-hours."]}}